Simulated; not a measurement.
{"fragment": "TaI5", "formula": "TaI5", "covered_by": "Cl*, 12 in the cell, or 7.9 a nm²", "face": "TaSi₂(10-12)", "about": "Part of a network of reactions for the thermal atomic layer deposition of TaSi2 on itself. The slab was cut from the crystal at rev-vdW-DF2's lattice (a = 4.800, c = 6.586 Å), and is 7.6 Å thick, with its lowest 52% of atoms held and Si outermost. In rev-vdW-DF2 it had the lowest surface energy of 24 endings of 6 low-index faces that aren't polar, each in its smallest cell, at chemical potentials midway between those of the film's equilibria with its two neighbouring solids. In rev-vdW-DF2's tests of this slab with Cl, CO and an adatom, a finer k-mesh than the energies' moved an energy of adsorption by up to 0.009 eV (0.6%), a wider cell (where the site was the same) by 0.01 eV (0.7%), and more held layers by 0.06 eV (3.8%), where the percentages are of those energies' mean size.", "method": "Plane-wave PAW DFT in our DFT code. rev-vdW-DF2 made the structures and vibrations, from starts that learned potentials proposed, and r²SCAN+rVV10, optB88-vdW and RPBE are single points on those structures. optB88-vdW is close kin to rev-vdW-DF2, so their agreement shows little. RPBE has no dispersion, so it binds large fragments too weakly, to the slab and to each other. A star marks what is adsorbed. Energies are electronic, with no zero-point energy unless they say so. PET-MAD ran with D3 dispersion. The slab is Ta27Si60, with its lowest 45 atoms held, in a cell of 1.53 nm² by 27.5 Å, with a dipole correction. Its k-mesh is 2×2 shifted for structures and 3×3 shifted for energies, which are extrapolated from a Gaussian smearing of 0.2 eV. Each energy had a search for lower electronic states. rev-vdW-DF2's also tested for a magnet, and the other methods have spin only where it found one. In a bond or a structure the slab's atoms are marked (s) and the layer's (l), and z is from the slab's highest atom under the layer alone. Atoms count as bonded within 1.22 times the sum of their covalent radii plus 0.1 Å, and hollows of different stacking aren't told apart. Wavenumbers are with the slab held still, so by the reduced mass the stretch of a bond to one of its atoms is too low, by up to about half where that atom is much the lighter. The layer is held still too, so the stretch of a heavy atom's bond to one of its light atoms can be several times too low. The layer's copies are spectators, and whatever the equation names is added to them. Every structure has that same count, which stay whole on the slab but are arranged anew, and its energy is taken against the layer alone, as its own search arranged it, which needn't be the lowest way. What is added can squeeze the spectators into the rest of a small cell, which can cost more than on a wide face at this coverage. Only a metal atom that is added, bare or in a complex, may bond to spectators, and not if one of its ligands is their like. Any other bond to one counts as another species, and so as another step. Whether such a layer would form, or last at a process's temperature, isn't tested here.", "the_layer_alone_in_rev-vdW-DF2": {"copies_by_their_bonds": {"Cl to 1 Si and 1 Ta": 6, "Cl to 1 Si": 5, "Cl to 2 Ta": 1}, "it_rebuilds_the_face": "It moves atoms of the slab by up to about 1.3 Å."}, "known_errors": ["Against 9 binding energies of H, O and small molecules on Ru, Rh and Ir, derived from measurements, the mean absolute error was 0.33 eV (29% of the mean size) in rev-vdW-DF2, 0.49 (43%) in r²SCAN+rVV10, 0.33 (29%) in optB88-vdW and 0.29 (25%) in RPBE. In rev-vdW-DF2, all of them were too strong. RPBE's error is mostly that of NH₃ and two alkanes, which it binds too weakly or not at all. In rev-vdW-DF2, 7 differences between them of over 0.2 eV (0.61 on average) were 25% off, and 100% had the right sign. So rev-vdW-DF2 missed our pass mark (0.2 eV and 25%, with differences under 50% off and 85% right in sign). Trends between faces are barely tested. No measured case had a halogen, a precursor or a large ligand, or was on Mo or a compound.", "In all 26 whole reactions that were checked against tabulated enthalpies (of metal halides, carbonyls and RuO₄), all four methods put the way from the gaseous precursor to the film too far uphill, by a mean 1.6 to 1.9 eV a molecule (47% to 57% of the mean size). Their spread doesn't show this error, and how it's shared among the steps is unknown.", "That check is of clean faces. Among spectators only two values were checked, water's binding among O on Ru and CO's barrier to burning among O on Rh (with 0.44 of a layer, against the measured 0.5), and the mean absolute error was 0.18 eV (20% of the mean size) in rev-vdW-DF2, 0.33 (37%) in r²SCAN+rVV10, 0.18 (21%) in optB88-vdW and 0.27 (30%) in RPBE. These are too few for a pass.", "A lower arrangement may exist. A fragment that is no step's reactant has seldom had such a start.", "Of 161 random states and tops on covered faces, a search twice as long from another seed found one lower by over 0.1 eV for 29 (18%), by 1.12 eV at most, and only a higher one for 25. It found one for 1 of the 2 that had none.", "In 14 random cases with no spin in the narrower cells, VASP's r²SCAN+rVV10 gave the saddles' heights over their two ends within 0.008 eV of this program's on average (1.0% of their mean size), and 0.04 eV at worst."], "search": "The learned potential PET-MAD relaxed 112 starts, and then 96 changes to the lowest. The starts brought the free molecule down onto the layer or into a hole in it, or took its poses from the clean face, so a lower form may lie behind a barrier. One more had DFT's state on the clean face, held while the spectators settled. Some were set aside, as one of the slab's atoms left its site (16 starts); it broke up (5 starts); a spectator rose out of contact with the slab (4 starts). Another learned potential relaxed the lowest again. DFT relaxed 5 of the proposed structures.", "reaction": "TaI5(g) → TaI5*", "its_energy_eV": {"covered": {"rev-vdW-DF2": -0.58, "r²SCAN+rVV10": -0.63, "optB88-vdW": -0.8, "RPBE": 0.41, "range": "1.21 eV, 200% of their mean size (0.22 eV without RPBE)", "signs": "differ, but only by RPBE's"}, "clean": {"rev-vdW-DF2": -2.84, "r²SCAN+rVV10": -2.9, "optB88-vdW": -2.61, "RPBE": -0.81}}, "rise_from_the_clean_face_eV": {"rev-vdW-DF2": 2.27, "r²SCAN+rVV10": 2.26, "optB88-vdW": 1.81, "RPBE": 1.22, "range": "1.05 eV, 56% of their mean size (0.46 eV without RPBE)", "signs": "agree"}, "in_rev-vdW-DF2": {"bonded": "it lies clear of the slab", "bonded_on_the_clean_face": "Ta to 5 Si and 2 Ta; I to 1 Si (×2); I to 1 Ta (×2)", "bonds_to_the_slab_Å": "none, and the nearest contact is 4.72 Å", "own_bonds_Å": {"Ta1–I2": 2.69, "Ta1–I3": 2.72, "Ta1–I4": 2.69, "Ta1–I5": 2.7, "Ta1–I6": 2.61}, "bader_charge_e": 0.06, "bader_charges_e": {"Ta1": 1.73, "I2": -0.34, "I3": -0.36, "I4": -0.34, "I5": -0.35, "I6": -0.28}, "work_function_eV": {"the_layer_alone": 5.41, "with_it": 5.15}, "wavenumbers_cm-1": "6 9 12 15 19 22 27 51 65 72 77 82 97 124 164 184 193 215", "to_the_nearest_spectators_Å": ["I2–Cl(l) 3.80", "I3–Cl(l) 3.81", "Ta1–Cl(l) 3.84"], "structure_Å": "Ta1 0.00 0.00 5.25; I2 2.56 0.62 4.72; I3 0.54 -2.46 4.23; I4 -2.48 -0.25 4.23; I5 -0.47 2.66 5.40; I6 -0.14 -0.62 7.77; Cl(l) 5.11 1.18 1.96; Cl(l) -1.45 -2.02 1.01; Cl(l) 0.26 0.98 1.55"}, "notes": ["TaI5* is bound differently on the clean face (Ta to 5 Si and 2 Ta; I to 1 Si (×2); I to 1 Ta (×2)), so the two faces' values are of unlike states."], "doubts": ["Some of these results are doubtful; see the notes after them."], "notes_on_the_results": {"doubts": ["TaI5*, with the layer, moves an atom of the slab by about 1.28 Å, so it doesn't simply lie on the face as that was cut.", "In rev-vdW-DF2 1 of 5 starts of TaI5* didn't stay as they were. The lowest of those became Ta(I2)I3*, 2.96 eV above the given state, which may be short-lived.", "In rev-vdW-DF2 1 of 5 starts of TaI5* on the clean face didn't stay as they were. The lowest of those became TaI4* + I*, 0.22 eV above the given state, which may be short-lived."]}, "run_times": ["a search for a fragment's layers with the learned potential PET-MAD (108 atoms): 3,490 s on 16 vCPUs (AMD EPYC).", "anneals by molecular dynamics, and relaxations with a learned potential, and not DFT (99 atoms): 97 s on one shared H100.", "relaxations with a learned potential, and not DFT, 2 runs (99 to 105 atoms): 1 to 2 s each on one shared H100.", "rev-vdW-DF2 relaxation of a slab in our DFT code, 10 runs (99 to 105 atoms): 101 to 372 s each on 16 vCPUs (AMD EPYC, Intel Xeon).", "rev-vdW-DF2 single point on a slab in our DFT code, with a search for lower electronic states, 6 runs (99 to 105 atoms): 98 to 1,196 s each on 16 vCPUs (AMD EPYC, Intel Xeon).", "a search for a fragment's poses with the learned potential PET-MAD (93 atoms): 1,154 s on 16 vCPUs (AMD EPYC).", "a search for a fragment's poses among spectators with the learned potential PET-MAD (105 atoms): 1,172 s on 16 vCPUs (Intel Xeon).", "a search for spectators' places around a held fragment with the learned potential PET-MAD (105 atoms): 349 s on 16 vCPUs (AMD EPYC).", "r²SCAN+rVV10 single point on a slab in our DFT code, with a search for lower electronic states, 3 runs (99 to 105 atoms): 192 to 512 s each on 16 vCPUs (AMD EPYC, Intel Xeon).", "optB88-vdW single point on a slab in our DFT code, with a search for lower electronic states, 3 runs (99 to 105 atoms): 77 to 140 s each on 16 vCPUs (AMD EPYC, Intel Xeon).", "RPBE single point on a slab in our DFT code, with a search for lower electronic states, 3 runs (99 to 105 atoms): 88 to 99 s each on 16 vCPUs (AMD EPYC, Intel Xeon).", "rev-vdW-DF2 force constants of an adsorbate by finite differences in our DFT code (105 atoms): 879 s on 16 vCPUs (AMD EPYC)."]}